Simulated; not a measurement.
{"formula": "PrPt", "space_group": "Pnma", "property": "relaxed structure and ground state", "method": {"name": "rev-vdW-DF2", "program": "VASP 6.6.1", "in_general": "The crystal is relaxed with density functional theory in VASP, a plane-wave PAW code, using rev-vdW-DF2, a nonlocal van der Waals functional, with spin. DFT starts from a learned potential's guess (PET-MAD or PET-OMat) where that lies near the starting structure, and from the starting structure too where the guess goes far. A few collinear magnetic orders are tried wherever a moment survives, and the relaxation keeps the starting symmetry unless such an order lowers it. All this is at 0 K, for perfectly ordered crystals, without zero-point energy, spin–orbit coupling or a Hubbard U. VASP gives the energies, forces and stresses, and our own optimiser moves the atoms and the cell, with the stress corrected for the finite cutoff.", "caveats": ["Holding 4f in the core can leave false steps in formation energy against La and Lu, which keep it in the valence. We haven't measured them in rev-vdW-DF2. A frozen 4f shell overstates the lanthanides' contraction. In our r²SCAN tests against measured cells, insulators' volumes were typically 2% too large with Pr or Nd and 1 to 2% too small with Dy to Tm, against 0.5% too large with Y, La or Lu.", "Our PAW files hold the 4f electrons of Pr in the core, as those of a trivalent ion, so its 4f moments and levels are left out unless a method treats that shell by name."]}, "notes": ["Pr is calculated as trivalent, with its 4f electrons held in the core, so their moment and levels are left out.", "Holding 4f in the core can leave false steps in formation energy against La and Lu, which keep it in the valence. We haven't measured them in rev-vdW-DF2. A frozen 4f shell overstates the lanthanides' contraction. In our r²SCAN tests against measured cells, insulators' volumes were typically 2% too large with Pr or Nd and 1 to 2% too small with Dy to Tm, against 0.5% too large with Y, La or Lu."], "structure": {"cell": {"a": 7.356, "b": 4.613, "c": 5.733}, "sites": [["Pr", "4c", 0.1829, 0.25, 0.1404], ["Pt", "4c", 0.0441, 0.25, 0.6543]], "relaxed_in": "rev-vdW-DF2", "starting_structure": "a calculated one from the Materials Project", "before_relaxation": {"space_group": "Pnma", "cell": {"a": 7.418, "b": 4.619, "c": 5.744}, "sites": [["Pr", "4c", 0.1831, 0.25, 0.1381], ["Pt", "4c", 0.0444, 0.25, 0.6525]]}}, "values": {"volume_Å3_per_atom": 24.32, "density_g_per_cm3": 11.47, "formation_energy_eV_per_atom": -1.137, "band_gap_eV": 0.0, "magnetic_order_without_4f_moments": "none"}, "notes_on_the_results": {"notes": ["Relaxed PrPt: space group Pnma, 8 atoms in the primitive cell, 24.32 Å³ per atom, 11.47 g/cm³", "Neighbours: Pr has 7 Pt at 2.97 to 3.15 Å and 8 Pr (4 at 3.81 and 4 at 3.89 Å). Pt has 7 Pr at 2.97 to 3.15 Å and 2 Pt at 2.98 Å.", "Formation energy: −1.137 eV per atom, from double hcp Pr (space group P6_3/mmc) and fcc Pt (space group Fm-3m).", "Magnetism: no moments. No lower state came from starting with parallel spins. Pr's 4f moment is left out, since its 4f electrons are held in the core.", "Band gap (rev-vdW-DF2): none, so it is a metal. The density of states at the Fermi level, averaged over about 0.1 eV, is 0.54 per eV per atom."]}, "run_times": {"this_calculation": ["VASP, rev-vdW-DF2 single point, 4 runs (8 atoms): from 49 s (24 k-points, spin-polarised, light settings) to 1.9 min (240 k-points) on 16 vCPUs (AMD EPYC), summing to 5.0 min.", "The learned potential PET-OMat, finite-difference Hessian to precondition DFT's relaxation, 2 runs (8 atoms): 9 s each on 4 vCPUs (Intel Xeon).", "VASP, rev-vdW-DF2 relaxation, 2 runs (8 atoms): 3.0 min (96 k-points, 4 steps) and 4.3 min (240 k-points, 3 steps) on 16 vCPUs (AMD EPYC).", "VASP, rev-vdW-DF2 single point with band energies (8 atoms, 240 k-points, bands at 138 k-points): 2.9 min on 16 vCPUs (AMD EPYC).", "Together these used 4.1 vCPU-hours."]}}